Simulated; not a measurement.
{"formula": "Sc2HfZr", "space_group": "R3m", "property": "relaxed structure and formation energy", "method": {"name": "r²SCAN", "program": "dft", "known_error": "On alloys and other crystals with few anions or none in our tests, it missed measured formation enthalpies by 0.05 eV per atom and volumes by 1.5% on average. Its competing phases and elements may have used any of our builds. Put on one zero, their energies agreed within 0.13 meV per atom in nine of ten, but about one magnetic run in fifty ended in another state."}, "notes": ["A learned potential took the relaxation's first steps, and DFT finished it. No distortion of lower symmetry was looked for, except any that an order of spins or orbitals brings, so the crystal may be unstable against one.", "The values with spin–orbit coupling rest on a further run, with no atom moved and the spins started along c. All the others leave it out.", "The hull is built from a list of measured and predicted phases of these elements, in the same method. Most of those were relaxed by a learned potential and then loosely by DFT, which in a few left the potential's cell as it was.", "In our tests the cohesive energies of 22 transition metals missed by 0.4 eV per atom on average, and a compound carries its elements' errors in proportion.", "The states at the Fermi level are averaged over about 0.1 eV.", "A label such as Sc1 counts that element's sites, in the structure's order.", "The formation energy is relative to hcp Sc (ferromagnetic in r²SCAN, unlike the real metal; the moments lower that metal by about 40 meV per Sc atom), hcp Hf and ω-Zr (lower in r²SCAN than its usual form).", "Our list of phases has no other structure of this formula, so none was compared."], "caution": "Some of these results are doubtful; see the notes after them.", "values": {"formation_energy_eV_per_atom": 0.068, "energy_above_hull_meV_per_atom": 80, "cohesive_energy_eV_per_atom": 4.96, "band_gap_eV": 0.0, "states_at_fermi_level_per_eV_per_atom": 1.22, "unenhanced_sommerfeld_coefficient_mJ_per_K2_per_mol_of_atoms": 2.88, "density_g_per_cm3": 6.33, "volume_Å3_per_atom": 23.59, "magnetic_order": "ferromagnetic", "kind_of_order_is_decided_in_this_method": false, "net_moment_μB_per_formula_unit": 0.68, "formation_energy_with_spin_orbit_eV_per_atom": 0.065, "band_gap_with_spin_orbit_eV": 0.0, "states_at_fermi_level_with_spin_orbit_per_eV_per_atom": 1.23, "dimensions_of_bonding": 3, "is_polar": true, "nearest_neighbours_Å": {"Sc–Hf": 3.17, "Sc–Zr": 3.2}, "neighbours": {"Sc1": "3 Hf at 3.20 Å, 6 Sc at 3.23 Å and 3 Zr at 3.26 Å [cuboctahedron]", "Sc2": "3 Hf at 3.17 Å, 3 Zr at 3.20 Å and 6 Sc at 3.23 Å [anticuboctahedron]", "Hf": "6 Sc (3 at 3.17 and 3 at 3.20 Å) and 6 Hf at 3.23 Å [cuboctahedron]", "Zr": "6 Sc (3 at 3.20 and 3 at 3.26 Å) and 6 Zr at 3.23 Å [anticuboctahedron]"}, "lowest_mixture_of_other_formulas": [{"formula": "Sc", "share_of_atoms": 0.475}, {"formula": "HfZr2", "space_group": "P6/mmm", "share_of_atoms": 0.375, "formation_energy_eV_per_atom": -0.03, "structure_is_from": "OQMD"}, {"formula": "ScHf5", "space_group": "P-62m", "share_of_atoms": 0.15, "formation_energy_eV_per_atom": -0.006, "structure_is_from": "the Materials Project"}], "energy_above_that_mixture_meV_per_atom": 80}, "structure": {"cell": {"a": 3.23, "c": 31.332}, "sites": [["Sc", "3a", 0, 0, 0], ["Sc", "3a", 0, 0, 0.1682], ["Hf", "3a", 0, 0, 0.5835], ["Zr", "3a", 0, 0, 0.4187]], "relaxed_in": "r²SCAN", "before_relaxation": {"source": "a calculated one from the Alexandria database", "space_group": "R3m", "cell": {"a": 3.213, "c": 31.254}, "sites": [["Sc", "3a", 0, 0, 0], ["Sc", "3a", 0, 0, 0.1685], ["Hf", "3a", 0, 0, 0.5836], ["Zr", "3a", 0, 0, 0.4185]]}}, "notes_on_the_results": {"notes": ["The magnetic order is undecided, since the lowest states are too close to rank with confidence. DFT often gives a metal weak moments that the real one lacks, so this one's may not be real."]}, "run_times": {"relaxation_and_ground_state": ["The learned potential PET-MAD, first guess at the structure, which DFT may not use (4 atoms): 12 s on 4 vCPUs (AMD EPYC).", "r²SCAN single point, 5 runs: from 11 s (4 atoms, 432 k-points, light settings) to 65 s (8 atoms, 256 k-points, spin-polarised, light settings) on 4 vCPUs (Intel Xeon), summing to 2.8 min.", "r²SCAN single point, 3 runs (8 atoms, spin-polarised): from 41 s (216 k-points, light settings) to 71 s (256 k-points, light settings) on 16 vCPUs (Intel Xeon), summing to 3.0 min.", "r²SCAN relaxation (4 atoms, 432 k-points, spin-polarised, 5 steps): 70 s on 4 vCPUs (Intel Xeon).", "r²SCAN relaxation, 2 runs (spin-polarised, 4 steps): 68 s (4 atoms, 2,646 k-points) and 2.0 min (8 atoms, 1,323 k-points) on 16 vCPUs (Intel Xeon).", "r²SCAN single point with band energies (4 atoms, 2,646 k-points, bands at 208 k-points, spin-polarised): 43 s on 16 vCPUs (Intel Xeon).", "r²SCAN single point with density of states (4 atoms, 1,568 k-points, spin-polarised): 53 s on 16 vCPUs (Intel Xeon).", "r²SCAN+SOC single point with density of states (4 atoms, 1,568 k-points): 2.3 min on 16 vCPUs (Intel Xeon).", "Together these used 2.9 vCPU-hours."]}}